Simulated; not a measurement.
{"formula": "LiInTe2", "space_group": "I-42d", "property": "the gap in a hybrid whose exact exchange follows the crystal's screening at every distance", "method": {"name": "a range-separated dielectric-dependent hybrid, starting from the crystal as relaxed in r²SCAN+rVV10", "program": "dft", "run_in": "DD-RSH-CAM with spin–orbit coupling", "in_general": "DD-RSH-CAM (Chen et al., 2018, Phys. Rev. Materials 2, 073803) has full exact exchange at short range, and at long range a share 1/ε∞, by r²SCAN. Elements beyond Ni bring spin–orbit coupling, except beside some lanthanides. Zero-point motion is omitted. On 37 semiconductors without O or Cu, at measured cells, its mean error was 0.16 eV, and plain HSE06's 0.22. Many oxides' gaps are 0.5 to 1 eV too wide. The DFT code gives the permittivity, the screening and the levels. Our own scripts fit the range, and find the band edges, taking levels between the k-mesh's points from a like hybrid of shorter range."}, "structure": {"cell": {"a": 6.441, "c": 12.598}, "sites": [["Li", "4a", 0, 0, 0], ["In", "4b", 0, 0, 0.5], ["Te", "8d", 0.2422, 0.25, 0.125]], "relaxed_in": "r²SCAN+rVV10", "starting_structure": "a calculated one from the Materials Project"}, "values": {"band_gap_by_DD-RSH-CAM_in_eV": 2.48, "excess_of_the_least_direct_gap_over_the_band_gap_by_DD-RSH-CAM_in_eV": 0, "electronic_permittivity_by_r²SCAN": 6.43, "inverse_range_of_the_screening_in_Å⁻¹": 1.1}, "notes_on_the_results": {"notes": ["The DFT code calculated the crystal as relaxed in r²SCAN+rVV10, with no atom moved, and made its orbitals self-consistent in the dielectric-dependent hybrid DD-RSH-CAM. Here its share of exact exchange falls from 100% at short range to 15.5% at long range, and the rest is PBE's. The share is half way down when two electrons are 0.43 Å apart.", "The share at long range is the inverse of the electronic permittivity, which by perturbation theory in r²SCAN is 6.43, the mean of the principal values 6.30, 6.30 and 6.71.", "The inverse range, μ = 1.10 Å⁻¹, is fitted to the screening, as calculated at 1088 wavevectors in the random-phase approximation on r²SCAN's bands.", "Band gap in DD-RSH-CAM, with spin–orbit coupling: 2.48 eV, direct, at Γ. Without the coupling the band gap is 2.77 eV."]}, "run_times": {"this_calculation": ["r²SCAN DFPT permittivity and Born charges with their ground state (8 atoms, 75 k-points, further k-points of its own for the field's response): 1.9 min on 4 vCPUs (AMD EPYC 7R13).", "RPA@r²SCAN dielectric matrix at one q-point with its ground state (8 atoms, 4 k-points, 1,090 empty bands, 150 eV screening cutoff): 46 s on 16 vCPUs (AMD EPYC).", "DD-RSH-CAM single point (8 atoms, 32 k-points): 23 s on 16 vCPUs (AMD EPYC).", "DD-RSH-CAM's screened stand-in single point with band energies (8 atoms, 32 k-points, bands at 2 k-points): 73 s on 16 vCPUs (AMD EPYC).", "r²SCAN+SOC single point with band energies (8 atoms, 3×3×3 k-mesh, with a search for the band edges over many further k-points): 14 s on 16 vCPUs (AMD EPYC).", "DD-RSH-CAM+SOC single point (8 atoms, 32 k-points): 2.0 min on 16 vCPUs (AMD EPYC).", "Together these used 81 vCPU-minutes."]}}